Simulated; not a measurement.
{"formula": "V5O9", "space_group": "P-1", "property": "the band gap in LAK, TASK, mTASK or HLE17, semilocal stand-ins for a hybrid", "method": {"name": "a meta-GGA made for gaps, starting from the crystal as relaxed in r²SCAN+U (U = 1 eV on V)", "program": "VASP 6.6.1", "settings": {"functional": "TASK"}, "run_in": "TASK", "in_general": "Each meta-GGA is self-consistent on the ground state's structure and magnetic order, without spin–orbit coupling. Against measured gaps, our mean signed errors for s–p semiconductors and for insulators over 4.5 eV were: TASK +0.1 and −0.5 eV, mTASK +0.4 and +0.5, LAK −0.2 and −2.4, HLE17 −0.3 and −1.7, and r²SCAN −0.6 and −2.5. All were low for oxides with empty d shells, and TASK averaged −0.7 in oxides and fluorides. VASP gives the levels, and our own scripts find the band edges. Any check in GPAW calls Libxc through a wrapper of our own for LAK and HLE17, and makes some of its PAW files afresh."}, "caution": "Some of these results are doubtful; see the notes after them.", "values": {"band_gap_in_TASK_in_eV": 0, "excess_of_the_least_direct_gap_over_the_band_gap_in_TASK_in_eV": null}, "structure": {"cell": {"a": 5.5, "b": 6.962, "c": 8.405, "alpha": 70.55, "beta": 74.75, "gamma": 71.83}, "sites": [["V", "1a", 0, 0, 0], ["V", "1c", 0, 0.5, 0], ["V", "2i", 0.2659, 0.1832, 0.5754], ["V", "2i", 0.2781, 0.6776, 0.5833], ["V", "2i", 0.3599, 0.6634, 0.1962], ["V", "2i", 0.3594, 0.1449, 0.2125], ["O", "2i", 0.0281, 0.688, 0.756], ["O", "2i", 0.0636, 0.7022, 0.4194], ["O", "2i", 0.0907, 0.696, 0.0789], ["O", "2i", 0.2526, 0.9631, 0.136], ["O", "2i", 0.2873, 0.9961, 0.7942], ["O", "2i", 0.3113, 0.9643, 0.4647], ["O", "2i", 0.3718, 0.3498, 0.9772], ["O", "2i", 0.4087, 0.3488, 0.3269], ["O", "2i", 0.419, 0.3679, 0.633]], "relaxed_in": "r²SCAN+U (U = 1 eV on V)", "starting_structure": "a measured one from the Crystallography Open Database"}, "notes_on_the_results": {"notes": ["Band gap in TASK, by VASP, on the structure and in the magnetic order that r²SCAN+U gave: none, as the valence and conduction bands overlap, by at least 0.28 eV. It is a half-metal, with a gap of 4.24 eV in the minority spin. It keeps the ground state's symmetry and order of moments, so a gapped state with the orbitals or the charges ordered otherwise would be missed. It has no U, but was started by a run in r²SCAN with one, in the ground state's filling of the d orbitals, and ended with markedly different occupations.", "Band gap in r²SCAN+U itself, by our DFT code in the ground state: none, or under 0.05 eV, as the valence and conduction bands touch or nearly do.", "Moments within atomic spheres in TASK: V 0.96 to 1.47 μB (r²SCAN+U has 0.87 to 1.42), O 0.14 μB (r²SCAN+U has 0.07)."], "on_the_method": {"caveats": ["The run that gave this gap has no U, but was started by a run in r²SCAN with one, in the ground state's filling of the d orbitals, and ended with markedly different occupations."]}}, "run_times": {"this_calculation": ["VASP, TASK ground state and band-edge search, including its r²SCAN+U start (28 atoms, 90 k-points, spin-polarised): 5.1 h on 16 vCPUs (AMD EPYC)."]}}